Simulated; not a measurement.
{"formula": "Fe2Pd3Pt2", "space_group": "C2/m", "property": "band gap", "method": {"name": "HSE06, without phonons or spin–orbit coupling", "program": "dft", "known_error": "In our tests HSE06 closed several narrow gaps, of up to 0.3 eV, and an optical one of 0.75 eV. A zero can also be false where the real crystal has a lower symmetry."}, "notes": ["The remaining notes are on the crystal's structure and ground state.", "r²SCAN puts the magnetic metals Cr, Fe and Co too low in energy beside many of their compounds, so one that has been made can seem unstable, most of all where that element is among its competing phases.", "r²SCAN can give a metal moments that are too large, or that the real one lacks, and can choose the wrong order."], "values": {"band_gap_eV": 0.0}, "structure": {"cell": {"a": 8.479, "b": 3.907, "c": 6.256, "beta": 101.67}, "sites": [["Fe", "4i", 0.2925, 0, 0.8396], ["Pd", "2a", 0, 0, 0], ["Pd", "4i", 0.1395, 0, 0.4306], ["Pt", "4i", 0.4117, 0, 0.2579]], "relaxed_in": "r²SCAN", "starting_structure": "a calculated one from the Alexandria database"}, "ground_state": {"method": "r²SCAN", "program": "dft", "energy_above_hull_meV_per_atom": 10, "band_gap_eV": 0.0, "band_gap_with_spin_orbit_eV": 0.0, "magnetic_order": "ferromagnetic"}, "notes_on_the_results": {"notes": ["Neither spin has a gap at the Fermi level in HSE06."]}, "run_times": {"this_property": ["HSE06 single point with band energies (7 atoms, 192 k-points, bands at 14 k-points, spin-polarised): 63 s on 16 vCPUs (AMD EPYC).", "HSE06 single point (7 atoms, 192 k-points, spin-polarised): 45 s on 16 vCPUs (AMD EPYC).", "Together these used 29 vCPU-minutes."]}}